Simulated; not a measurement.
{"formula": "Ti5MoZn2", "space_group": "I4/mmm", "property": "orbital make-up of the electronic states", "method": {"name": "r²SCAN, with Löwdin's projections of the states", "program": "our DFT code", "known_error": "In our tests on 61 crystals, our DFT code and VASP agreed within 0.05 eV on a centre and 1 point on a share nine times in ten, but another choice of orbitals often changes a share by 10 to 60% of itself, and typically moves a centre by 0.1 eV, or by 0.3 for an early metal's d and 0.7 for a metal's p."}, "notes": ["Our DFT code projects the states on free atoms' orbitals, made orthogonal by Löwdin's method, and our own script averages over energy, so counts and shares are approximate.", "A shell's centre is the mean energy of the middle 80% of its filled states, over all its element's atoms, and its marks are the means around their 10% and 90% points. Its count includes its share of the bonds, so a formally empty shell has one too.", "In our tests against measurement (in arXiv:1505.05245 and arXiv:2007.11150), r²SCAN put the d states of Zn and Cd 1.6 to 3.2 eV too high.", "Energies are from the Fermi level, and states are counted down to −17 eV. A shell may have gaps between its marks, so its centre is a mean and needn't be a level. Weight in a distant band can pull a mark far out, and the centre too.", "Densities of states are of both spins, and are converged to about 5%, except beside narrow peaks and in dips. Those at the Fermi level are averaged over about 0.1 eV, so beside a steep edge they take in its tail.", "The rest of the states lies in shells that aren't named, such as most elements' outer s, or in no orbital, as between the atoms. Most metals' empty p shells aren't projected on, so their neighbours' counts and shares take in part of that weight.", "The remaining notes are on the crystal's structure and ground state.", "r²SCAN can give a metal moments that are too large, or that the real one lacks, and can choose the wrong order."], "values": {"filled_shells": {"Ti 3d": {"electrons_per_atom": 3.0, "centre_eV": -1.33, "lower_mark_eV": -3.2, "upper_mark_eV": -0.3}, "Mo 4d": {"electrons_per_atom": 5.6, "centre_eV": -1.7, "lower_mark_eV": -2.9, "upper_mark_eV": -0.7}, "Zn 3d": {"electrons_per_atom": 9.9, "centre_eV": -7.14, "lower_mark_eV": -7.3, "upper_mark_eV": -7.0}}, "states_at_the_fermi_level_per_eV_per_atom": 0.88, "mean_states_per_eV_per_atom_in_ranges_from_the_fermi_level": {"−1.5 to 0 eV": 1.16, "−0.3 to 0 eV": 0.96, "0 to 0.3 eV": 0.99, "0 to 1.5 eV": 0.9}, "shares_at_the_fermi_level_percent": {"Ti 3d": 73, "Mo 4d": 6, "Zn 3d": 1, "the rest": 20}, "states_at_the_fermi_level_per_eV_per_atom_of_its_element": {"Ti 3d": 1.03, "Mo 4d": 0.46, "Zn 3d": 0.021}}, "structure": {"cell": {"a": 4.58, "c": 12.224}, "sites": [["Ti", "2a", 0, 0, 0], ["Ti", "8g", 0, 0.5, 0.1238], ["Mo", "2b", 0, 0, 0.5], ["Zn", "4e", 0, 0, 0.2494]], "relaxed_in": "r²SCAN", "starting_structure": "a calculated one from the Alexandria database"}, "ground_state": {"method": "r²SCAN", "program": "our DFT code", "energy_above_hull_meV_per_atom": 35, "magnetic_order": "ferromagnetic"}, "notes_on_the_results": {"notes": ["Within 1.5 eV of the Fermi level the density of states, per eV and atom and averaged over about 0.1 eV, is highest (1.38) at −1.15 eV. Within 1.5 eV of the Fermi level it is lowest (0.73) at +1.05 eV."]}, "run_times": {"this_property": ["Our DFT code, r²SCAN single point with density of states (8 atoms, 8×8×8 k-mesh, 15×15×15 k-mesh for the density of states, spin-polarised): 47 s on 16 vCPUs (AMD EPYC)."]}}